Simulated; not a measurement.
{"formula": "VSe2", "space_group": "P-3m1", "property": "electric field gradients and quadrupole couplings", "method": {"name": "r²SCAN+rVV10", "program": "dft", "known_error": "In our tests on 74 crystals, none a known magnet or with a U, 83 quadrupole couplings lay typically 10% from the measured ones, but small ones can be far off, and in four salts with nearly degenerate d orbitals Fe's Mössbauer splittings were mostly 1.6 to 3 times too large."}, "notes": ["The gradients are for atoms at rest. Vzz is the tensor's principal value of largest size. A coupling is the size of eQVzz/h, for the isotope's tabulated quadrupole moment Q (Stone, IAEA, INDC(NDS)-0833, 2021).", "The gradients are those of the magnetic state, whose order, uneven filling of the orbitals or slight distortion can give a site a gradient or an asymmetry that the structure's symmetry forbids. Where it makes a site's atoms differ, the largest is given. An NQR line leaves out the hyperfine field of that order, which would split it.", "The remaining notes are on the crystal's structure and ground state.", "Without a U, r²SCAN+rVV10 can turn an insulating sulfide or selenide with moments into a metal, as r²SCAN did GaV₄S₈ in our tests, though most such metals had no gap in HSE06 either.", "r²SCAN+rVV10 can give a metal moments that are too large, or that the real one lacks, and can choose the wrong order."], "caution": "Some of these results are doubtful; see the notes after them.", "values": {"sites": {"V": {"Vzz_1e21_V_per_m2": -4.04, "asymmetry": 0.0, "Vzz_axis": "along c", "isotope": "51V", "quadrupole_coupling_size_MHz": 5.08, "highest_NQR_line_MHz": 1.09}, "Se": {"Vzz_1e21_V_per_m2": -9.23, "asymmetry": 0.0}}}, "structure": {"cell": {"a": 3.407, "c": 6.127}, "sites": [["V", "1a", 0, 0, 0], ["Se", "2d", "1/3", "2/3", 0.2498]], "relaxed_in": "r²SCAN+rVV10", "starting_structure": "a calculated one from the Materials Project"}, "ground_state": {"method": "r²SCAN+rVV10", "program": "dft", "energy_above_hull_meV_per_atom": 11, "magnetic_order": "ferromagnetic", "kind_of_order_is_decided_in_this_method": false}, "notes_on_the_results": {"notes": ["By Löwdin's projections, V's d orbitals hold 3.77 electrons, and dxy + dx²−y² − (dxz + dyz)/2 − dz² is −0.11, with z along the axis of Vzz. These counts move charge from anions to cations, so they compare only between sites with like neighbours, and to about 0.03 electron. A positive imbalance makes Vzz more positive, but uneven p orbitals, which aren't counted, often outweigh it.", "At Se, a coarser mesh of k-points may change the gradient by up to a quarter, or by 0.04 × 10²¹ V/m² where it is small.", "The remaining notes are on the crystal's structure and ground state.", "Another structure of this formula, one built by analogy with a form of TaSe₂, in space group R3m, lies 5 meV per atom below the crystal.", "The magnetic order is undecided, since the lowest states are too close to rank with confidence."]}, "run_times": {"this_property": ["r²SCAN+rVV10 single point with electric field gradients, 2 runs (3 atoms, spin-polarised): 36 s (8,064 k-points) and 1.7 min (19,494 k-points) on 16 vCPUs (AMD EPYC).", "r²SCAN+rVV10 single point (3 atoms, 4,608 k-points, spin-polarised): 29 s on 16 vCPUs (Intel Xeon).", "Together these used 45 vCPU-minutes."]}}